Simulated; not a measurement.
{"formula": "VRu3", "space_group": "Pmm2", "property": "relaxed structure and formation energy", "method": {"name": "r²SCAN", "program": "dft", "known_error": "On alloys and other crystals with few anions or none in our tests, it missed measured formation enthalpies by 0.05 eV per atom and volumes by 1.5% on average. Its competing phases and elements may have used any of our builds. Put on one zero, their energies agreed within 0.13 meV per atom in nine of ten, but about one magnetic run in fifty ended in another state."}, "notes": ["A learned potential took the relaxation's first steps, and DFT finished it. No distortion of lower symmetry was looked for, except any that an order of spins or orbitals brings, so the crystal may be unstable against one.", "The hull is built from a list of measured and predicted phases of these elements, in the same method. Most of those were relaxed by a learned potential and then loosely by DFT, which in a few left the potential's cell as it was.", "In our tests the cohesive energies of 22 transition metals missed by 0.4 eV per atom on average, and a compound carries its elements' errors in proportion.", "The states at the Fermi level are averaged over about 0.1 eV.", "A label such as Ru1 counts that element's sites, in the structure's order.", "The formation energy is relative to bcc V and hcp Ru."], "structure": {"cell": {"a": 2.755, "b": 4.239, "c": 4.603}, "sites": [["V", "1a", 0, 0, 0], ["Ru", "1b", 0, 0.5, 0.3576], ["Ru", "1c", 0.5, 0, 0.5092], ["Ru", "1d", 0.5, 0.5, 0.8724]], "relaxed_in": "r²SCAN", "before_relaxation": {"source": "a calculated one from the Alexandria database", "space_group": "Pmm2", "cell": {"a": 2.756, "b": 4.302, "c": 4.653}, "sites": [["V", "1a", 0, 0, 0], ["Ru", "1b", 0, 0.5, 0.3475], ["Ru", "1c", 0.5, 0, 0.5034], ["Ru", "1d", 0.5, 0.5, 0.8589]]}}, "values": {"formation_energy_eV_per_atom": -0.103, "energy_above_hull_meV_per_atom": 90, "cohesive_energy_eV_per_atom": 5.99, "band_gap_eV": 0.0, "states_at_fermi_level_per_eV_per_atom": 0.89, "unenhanced_sommerfeld_coefficient_mJ_per_K2_per_mol_of_atoms": 2.1, "density_g_per_cm3": 10.94, "volume_Å3_per_atom": 13.44, "magnetic_order": "none", "dimensions_of_bonding": 3, "is_polar": true, "nearest_neighbours_Å": {"V–Ru": 2.6, "Ru–Ru": 2.62}, "neighbours": {"V": "10 Ru at 2.60 to 2.72 Å and 2 V at 2.75 Å [anticuboctahedron]", "Ru1": "10 Ru (6 at 2.62, 2 at 2.74 and 2 at 2.75 Å) and 2 V at 2.68 Å [anticuboctahedron]", "Ru2": "8 Ru (4 at 2.62, 2 at 2.70 and 2 at 2.75 Å) and 4 V (2 at 2.65 and 2 at 2.72 Å) [anticuboctahedron]", "Ru3": "4 V at 2.60 Å and 8 Ru at 2.62 to 2.75 Å [anticuboctahedron]"}, "lowest_mixture_of_other_formulas": [{"formula": "V3Ru5", "space_group": "Pbam", "share_of_atoms": 0.667, "formation_energy_eV_per_atom": -0.29, "structure_is_by_analogy": true}, {"formula": "Ru", "share_of_atoms": 0.333}], "energy_above_that_mixture_meV_per_atom": 90}, "notes_on_the_results": {"notes": ["Another structure of this formula, one from the Materials Project in space group P6_3/mmc, lies 19 meV per atom below the crystal. That structure has a formation energy of −0.122 eV per atom and 13.4 Å³ per atom, and is listed with 8 atoms in its primitive cell. On its own mesh of k-points, that structure's gap is zero in r²SCAN.", "No lower state came from starting with parallel or opposed spins."]}, "run_times": {"relaxation_and_ground_state": ["The learned potential PET-OMat, first guess at the structure, which DFT may not use (4 atoms): 12 s on 4 vCPUs (AMD EPYC).", "r²SCAN single point, 11 runs: from 8 s (4 atoms, 600 k-points, light settings) to 45 s (8 atoms, 300 k-points, spin-polarised, light settings) on 4 vCPUs (Intel Xeon), summing to 3.9 min.", "r²SCAN relaxation (4 atoms, 672 k-points, 8 steps): 30 s on 4 vCPUs (Intel Xeon).", "r²SCAN relaxation (4 atoms, 3,740 k-points, 6 steps): 16 s on 16 vCPUs (Intel Xeon).", "r²SCAN single point with band energies (4 atoms, 840 k-points, bands at 624 k-points): 27 s on 4 vCPUs (Intel Xeon).", "Together these used 25 vCPU-minutes."]}}